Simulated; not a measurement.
{"series": "Ions by the loss of OAc from Al(OAc)ₙ, in the gas", "what_changes": "the number of OAc ligands, n", "about": "These values are gathered from the members' own records, and the series may have further members that aren't given here. A pair of members is compared in the methods that have both. The methods disagree on it if two put it in opposite orders, each by more than any stated margin, and it's otherwise too close to tell if one is within that margin. Signs are counted likewise. A percentage is null where the mean size is within the margin. Agreement between methods doesn't show that they're right.", "quantities": [{"quantity": "the threshold at 0 K of dissociative attachment, with the electron on what is lost, in eV", "methods_and_checks": ["A threshold is the least energy that an electron has to bring for the parts at rest, with no barrier or resonance calculated, and a negative one means that the step gives out energy. Single points in PySCF, in a triple-zeta basis with diffuse functions (quadruple zeta for CCSD(T)), on ωB97X-D3(BJ) structures, with a shared spin–orbit shift and, unless the value is vertical, zero-point energy. A member may never have been made. Each ion has the lowest form that any start reached. Other isomers weren't searched for, and may lie lower. Thresholds of attachment aren't checked against measurements."], "members": [{"member": "e⁻ + Al(OAc) → Al + OAc⁻", "ωB97M-V": 2.28, "PBE0-D3(BJ)": 2.1, "r²SCAN-D4": 2.11, "B2GP-PLYP-D3(BJ)": 2.15, "CCSD(T)": 2.18}, {"member": "e⁻ + Al(OAc)2 → Al(OAc) + OAc⁻", "ωB97M-V": 0.49, "PBE0-D3(BJ)": 0.79, "r²SCAN-D4": 1.02, "B2GP-PLYP-D3(BJ)": 0.7, "CCSD(T)": 0.67}, {"member": "e⁻ + Al(OAc)3 → Al(OAc)2 + OAc⁻", "ωB97M-V": 2.97, "PBE0-D3(BJ)": 2.68, "r²SCAN-D4": 2.73, "B2GP-PLYP-D3(BJ)": 2.81}], "agreement": {"margin": 0.05, "all methods": {"on_each_member's_sign": {"agree": 3, "disagree": 0}, "on_each_pair's_order": {"agree": 3, "disagree": 0}}, "PBE0-D3(BJ) against ωB97M-V": {"on_each_member's_sign": {"agree": 3, "disagree": 0}, "on_each_pair's_order": {"agree": 3, "disagree": 0}, "mean_difference": -0.0567, "mean_absolute_difference_as_percent_of_the_mean_size": 13.4, "mean_absolute_difference_in_changes_between_members_as_percent_of_their_mean_size": 23.8}, "r²SCAN-D4 against ωB97M-V": {"on_each_member's_sign": {"agree": 3, "disagree": 0}, "on_each_pair's_order": {"agree": 3, "disagree": 0}, "mean_difference": 0.04, "mean_absolute_difference_as_percent_of_the_mean_size": 16.4, "mean_absolute_difference_in_changes_between_members_as_percent_of_their_mean_size": 31.0}, "B2GP-PLYP-D3(BJ) against ωB97M-V": {"on_each_member's_sign": {"agree": 3, "disagree": 0}, "on_each_pair's_order": {"agree": 3, "disagree": 0}, "mean_difference": -0.0267, "mean_absolute_difference_as_percent_of_the_mean_size": 8.7, "mean_absolute_difference_in_changes_between_members_as_percent_of_their_mean_size": 14.9}, "CCSD(T) against ωB97M-V": {"on_each_member's_sign": {"agree": 2, "disagree": 0}, "on_each_pair's_order": {"agree": 1, "disagree": 0}, "mean_difference": 0.04, "mean_absolute_difference_as_percent_of_the_mean_size": 10.1, "mean_absolute_difference_in_changes_between_members_as_percent_of_their_mean_size": 15.6}}}, {"quantity": "the threshold at 0 K of dissociative ionisation, in eV", "methods_and_checks": ["A threshold is the least energy that an electron has to bring for the parts at rest, with no barrier or resonance calculated, and a negative one means that the step gives out energy. Single points in PySCF, in a triple-zeta basis with diffuse functions (quadruple zeta for CCSD(T)), on ωB97X-D3(BJ) structures, with a shared spin–orbit shift and, unless the value is vertical, zero-point energy. A member may never have been made. Each ion has the lowest form that any start reached. Other isomers weren't searched for, and may lie lower. The check that follows covers only the members that are marked as within it. On 16 measured thresholds of dissociative ionisation (of halomethanes, three hydrides and three carbonyls), ωB97M-V is off by a mean of 0.25 eV (2.1%), which passes the limit of 3% that was set beforehand, as do its trends."], "members": [{"member": "e⁻ + Al(OAc) → Al⁺ + OAc + 2 e⁻", "ωB97M-V": 11.17, "PBE0-D3(BJ)": 11.2, "r²SCAN-D4": 11.14, "B2GP-PLYP-D3(BJ)": 11.19, "CCSD(T)": 11.4}, {"member": "e⁻ + Al(OAc)2 → Al(OAc)⁺ + OAc + 2 e⁻", "ωB97M-V": 11.71, "PBE0-D3(BJ)": 11.6, "r²SCAN-D4": 11.51, "B2GP-PLYP-D3(BJ)": 11.69, "CCSD(T)": 11.87}, {"member": "e⁻ + Al(OAc)3 → Al(OAc)2⁺ + OAc + 2 e⁻", "ωB97M-V": 11.47, "PBE0-D3(BJ)": 11.18, "r²SCAN-D4": 11.13, "B2GP-PLYP-D3(BJ)": 11.37}], "agreement": {"margin": 0.05, "all methods": {"on_each_member's_sign": {"agree": 3, "disagree": 0}, "on_each_pair's_order": {"agree": 2, "disagree": 0, "too_close_to_tell": 1}}, "PBE0-D3(BJ) against ωB97M-V": {"on_each_member's_sign": {"agree": 3, "disagree": 0}, "on_each_pair's_order": {"agree": 2, "disagree": 0, "too_close_to_tell": 1}, "mean_difference": -0.123, "mean_absolute_difference_as_percent_of_the_mean_size": 1.3, "mean_absolute_difference_in_changes_between_members_as_percent_of_their_mean_size": 59.3}, "r²SCAN-D4 against ωB97M-V": {"on_each_member's_sign": {"agree": 3, "disagree": 0}, "on_each_pair's_order": {"agree": 2, "disagree": 0, "too_close_to_tell": 1}, "mean_difference": -0.19, "mean_absolute_difference_as_percent_of_the_mean_size": 1.7, "mean_absolute_difference_in_changes_between_members_as_percent_of_their_mean_size": 57.4}, "B2GP-PLYP-D3(BJ) against ωB97M-V": {"on_each_member's_sign": {"agree": 3, "disagree": 0}, "on_each_pair's_order": {"agree": 3, "disagree": 0}, "mean_difference": -0.0333, "mean_absolute_difference_as_percent_of_the_mean_size": 0.4, "mean_absolute_difference_in_changes_between_members_as_percent_of_their_mean_size": 22.2}, "CCSD(T) against ωB97M-V": {"on_each_member's_sign": {"agree": 2, "disagree": 0}, "on_each_pair's_order": {"agree": 1, "disagree": 0}, "mean_difference": 0.195, "mean_absolute_difference_as_percent_of_the_mean_size": 1.7, "mean_absolute_difference_in_changes_between_members_as_percent_of_their_mean_size": 13.0}}}, {"quantity": "the threshold at 0 K of dissociative attachment, with the electron on what remains, in eV", "methods_and_checks": ["A threshold is the least energy that an electron has to bring for the parts at rest, with no barrier or resonance calculated, and a negative one means that the step gives out energy. Single points in PySCF, in a triple-zeta basis with diffuse functions (quadruple zeta for CCSD(T)), on ωB97X-D3(BJ) structures, with a shared spin–orbit shift and, unless the value is vertical, zero-point energy. A member may never have been made. Each ion has the lowest form that any start reached. Other isomers weren't searched for, and may lie lower. Thresholds of attachment aren't checked against measurements."], "members": [{"member": "e⁻ + Al(OAc) → Al⁻ + OAc", "ωB97M-V": 5.19, "PBE0-D3(BJ)": 4.61, "r²SCAN-D4": 4.39, "B2GP-PLYP-D3(BJ)": 5.0, "CCSD(T)": 5.0}, {"member": "e⁻ + Al(OAc)3 → Al(OAc)2⁻ (rearranged) + OAc", "note": "Al(OAc)2⁻ has 2 stretched or broken Al–O bonds (3.41 Å). So this value isn't comparable with an intact ion's.", "ωB97M-V": 4.88, "PBE0-D3(BJ)": 4.63, "r²SCAN-D4": 4.68, "B2GP-PLYP-D3(BJ)": 4.79}], "agreement": {"margin": 0.05, "all methods": {"on_each_member's_sign": {"agree": 2, "disagree": 0}, "on_each_pair's_order": {"agree": 0, "disagree": 1}}, "PBE0-D3(BJ) against ωB97M-V": {"on_each_member's_sign": {"agree": 2, "disagree": 0}, "on_each_pair's_order": {"agree": 0, "disagree": 0, "too_close_to_tell": 1}, "mean_difference": -0.415, "mean_absolute_difference_as_percent_of_the_mean_size": 8.2, "mean_absolute_difference_in_changes_between_members_as_percent_of_their_mean_size": 106.5}, "r²SCAN-D4 against ωB97M-V": {"on_each_member's_sign": {"agree": 2, "disagree": 0}, "on_each_pair's_order": {"agree": 0, "disagree": 1}, "mean_difference": -0.5, "mean_absolute_difference_as_percent_of_the_mean_size": 9.9, "mean_absolute_difference_in_changes_between_members_as_percent_of_their_mean_size": 193.5}, "B2GP-PLYP-D3(BJ) against ωB97M-V": {"on_each_member's_sign": {"agree": 2, "disagree": 0}, "on_each_pair's_order": {"agree": 1, "disagree": 0}, "mean_difference": -0.14, "mean_absolute_difference_as_percent_of_the_mean_size": 2.8, "mean_absolute_difference_in_changes_between_members_as_percent_of_their_mean_size": 32.3}}}]}